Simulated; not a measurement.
{"material": "amorphous P₂Zr₂O₉ on GaAs", "family": "amorphous insulators on silicon, germanium and other cubic channels", "design": {"channel": "GaAs", "host": "Zr", "guest": "P", "share": 0.5, "nitrogen": 0}, "what": "one periodic stack of amorphous P₂Zr₂O₉ and GaAs(001), with two interfaces", "formula": "Ga48Zr20As40O102P20", "method": "A stack is periodic, with two abrupt interfaces on GaAs(001), and has no native oxide, interlayer, hydrogen or fixed charge. Both of the channel's faces end in Ga. The insulator has just enough extra anions to take the electrons of the faces' cut bonds. The insulator was melted and quenched between the faces by the learned potential PET-MAD, with every mass set to 25 u, under restraints that keep the channel whole, its back bonds free of anions, the anions apart and the film unpolarised. Then r²SCAN relaxed it for up to about eight steps at one k-point, with the channel's inner planes held, and lined up the two sides by the potentials at their atoms. The insulator's edges are medians over 6 cells of the glass alone, which PET-MAD quenched and r²SCAN relaxed. They are from PBE0 with 1/ε∞ of exact exchange, in one snapshot of PET-MAD's zero-point and 300 K vibrations. The channel's edges are HSE06's at r²SCAN's lattice, with the valence edge raised as spin–orbit coupling raises r²SCAN's. The code is our DFT code, but for the channel's lattice and spin–orbit shift and the glass's ε∞, which are VASP's.", "check_against_measurements": {"summary": "This method failed its check, against internal photoemission from one group on 12 channels and photoemission from seven groups on silicon. Between channels, a change in the insulator's conduction edge over the channel's valence edge was 0.68 eV off (root mean square), where 0.5 was allowed and predicting no change gives 0.70. A change of insulator was 0.69 eV off for electrons, against 0.64, and 0.87 for holes, against 0.92. Without silica, both were about twice as far off as predicting no change. Against internal photoemission, the conduction edges of insulators other than silica lay 0.5 eV too low on silicon, on average, and 0.5 eV too high on germanium. Barriers for holes were 0.7 eV too high on average, and Al₂O₃'s and HfO₂'s on silicon 0.9 to 2.3 eV too high. Nine of the alloy channels weren't compared, SiGe among them. The channel's gap, which the barrier for electrons subtracts, is unchecked, as are the density, the permittivity and the bonds.", "properties": {}}, "caveats": ["The potential feels no long-range field, and it sets where the ions near the interface end up, and so the interface's dipole. Melting eight pairs again in r²SCAN moved their mean barriers by up to 0.7 eV, and the standard errors leave that out.", "A stack has a gap if r²SCAN gives it over 0.3 eV at its one k-point. The others are averaged in, and the mean is unsound if they are the majority.", "By our own rule, a cell is partly crystallised if its cations' strongest Bragg peak is over half a perfect crystal's. Glassy ones have 0.15 to 0.4 of it, and some lie between.", "The hybrid's gaps of these glasses can miss those of real films by about 2 eV either way. Silica's is 9.9 eV against a measured 8.9 (Afanas'ev and Stesmans, 2000)."], "this_stack": {"electron_barrier_ev": 2.338, "hole_barrier_ev": 4.046, "r2scan_gap_at_one_k_point_ev": 0.169}, "mean_of_all_stacks": {"electron_barrier_ev": 2.627, "hole_barrier_ev": 3.757, "percent_with_a_gap": 70.0}, "partly_crystallised": false, "strongest_bragg_peak_of_the_cations": 0.165, "mean_atom_of_the_channel_faces": {"bonds_to_insulator_anions": 2.062, "bonds_to_insulator_cations": 0.0, "bonds_along_the_face": 0.0, "share_with_under_four_bonds": 0.0}, "largest_force_left_ev_angstrom": 0.205, "quench_ps": 13.8, "structure_from_learned_potential": {"lattice_angstrom": [[11.336, 0.0, 0.0], [0.0, 11.336, 0.0], [0.0, 0.0, 32.354]], "sites_fractional": [["Ga", 0.9842, 0.9671, 0.4406], ["Ga", 0.2339, 0.2643, 0.4401], ["Ga", 0.9557, 0.4622, 0.4375], ["Ga", 0.2433, 0.7426, 0.4381], ["Ga", 0.5505, 0.0514, 0.438], ["Ga", 0.7652, 0.2412, 0.4363], ["Ga", 0.5515, 0.5449, 0.4365], ["Ga", 0.7533, 0.7738, 0.4371], ["As", 0.1233, 0.3903, 0.3936], ["As", 0.3758, 0.136, 0.3993], ["As", 0.115, 0.8609, 0.3936], ["As", 0.3875, 0.6343, 0.3958], ["As", 0.6299, 0.3756, 0.3959], ["As", 0.8919, 0.1201, 0.3935], ["As", 0.6254, 0.891, 0.3931], ["As", 0.8681, 0.627, 0.3964], ["Ga", 0.0068, 0.253, 0.3506], ["Ga", 0.25, 0.9997, 0.3537], ["Ga", 0.9923, 0.7424, 0.3497], ["Ga", 0.2575, 0.508, 0.3512], ["Ga", 0.4972, 0.2573, 0.3519], ["Ga", 0.7581, 0.0065, 0.3501], ["Ga", 0.5033, 0.7583, 0.3502], ["Ga", 0.7491, 0.5003, 0.351], ["As", 0.125, 0.125, 0.3066], ["As", 0.375, 0.375, 0.3066], ["As", 0.125, 0.625, 0.3066], ["As", 0.375, 0.875, 0.3066], ["As", 0.625, 0.125, 0.3066], ["As", 0.875, 0.375, 0.3066], ["As", 0.625, 0.625, 0.3066], ["As", 0.875, 0.875, 0.3066], ["Ga", 0.0, 0.0, 0.2628], ["Ga", 0.25, 0.25, 0.2628], ["Ga", 0.0, 0.5, 0.2628], ["Ga", 0.25, 0.75, 0.2628], ["Ga", 0.5, 0.0, 0.2628], ["Ga", 0.75, 0.25, 0.2628], ["Ga", 0.5, 0.5, 0.2628], ["Ga", 0.75, 0.75, 0.2628], ["As", 0.125, 0.375, 0.219], ["As", 0.375, 0.125, 0.219], ["As", 0.125, 0.875, 0.219], ["As", 0.375, 0.625, 0.219], ["As", 0.625, 0.375, 0.219], ["As", 0.875, 0.125, 0.219], ["As", 0.625, 0.875, 0.219], ["As", 0.875, 0.625, 0.219], ["Ga", 0.0, 0.25, 0.1752], ["Ga", 0.25, 0.0, 0.1752], ["Ga", 0.0, 0.75, 0.1752], ["Ga", 0.25, 0.5, 0.1752], ["Ga", 0.5, 0.25, 0.1752], ["Ga", 0.75, 0.0, 0.1752], ["Ga", 0.5, 0.75, 0.1752], ["Ga", 0.75, 0.5, 0.1752], ["As", 0.125, 0.125, 0.1314], ["As", 0.375, 0.375, 0.1314], ["As", 0.125, 0.625, 0.1314], ["As", 0.375, 0.875, 0.1314], ["As", 0.625, 0.125, 0.1314], ["As", 0.875, 0.375, 0.1314], ["As", 0.625, 0.625, 0.1314], ["As", 0.875, 0.875, 0.1314], ["Ga", 0.003, 0.9971, 0.0862], ["Ga", 0.2447, 0.2488, 0.0844], ["Ga", 0.0059, 0.4948, 0.0847], ["Ga", 0.2545, 0.7448, 0.0907], ["Ga", 0.4993, 0.0074, 0.0853], ["Ga", 0.7528, 0.2438, 0.0831], ["Ga", 0.503, 0.4982, 0.0872], ["Ga", 0.7496, 0.7509, 0.0855], ["As", 0.1417, 0.3848, 0.04], ["As", 0.3725, 0.1288, 0.0369], ["As", 0.1378, 0.8666, 0.048], ["As", 0.3802, 0.6306, 0.0467], ["As", 0.6205, 0.3777, 0.0413], ["As", 0.893, 0.1239, 0.0398], ["As", 0.6278, 0.8854, 0.0428], ["As", 0.8806, 0.6279, 0.0429], ["Ga", 0.0074, 0.2785, 0.9942], ["Ga", 0.2799, 0.9571, 0.9996], ["Ga", 0.0399, 0.7238, 0.0019], ["Ga", 0.2675, 0.548, 0.9896], ["Ga", 0.4594, 0.3018, 0.9954], ["Ga", 0.7535, 0.0128, 0.9978], ["Ga", 0.4884, 0.7674, 0.0024], ["Ga", 0.7854, 0.4728, 0.0021], ["O", 0.2561, 0.2252, 0.7731], ["Zr", 0.3224, 0.0636, 0.8304], ["O", 0.0242, 0.9846, 0.9048], ["O", 0.0114, 0.3104, 0.8474], ["P", 0.5262, 0.2745, 0.8369], ["Zr", 0.3767, 0.1089, 0.646], ["O", 0.4386, 0.7881, 0.5731], ["O", 0.195, 0.3698, 0.6199], ["O", 0.2589, 0.4061, 0.8774], ["Zr", 0.762, 0.5175, 0.7664], ["O", 0.435, 0.9998, 0.693], ["O", 0.6833, 0.1166, 0.4628], ["O", 0.2107, 0.8133, 0.5821], ["O", 0.7407, 0.5219, 0.9509], ["O", 0.1155, 0.0399, 0.6779], ["O", 0.4652, 0.0007, 0.4842], ["Zr", 0.2114, 0.3413, 0.8256], ["Zr", 0.5429, 0.5188, 0.6033], ["O", 0.3418, 0.4274, 0.7024], ["O", 0.937, 0.4512, 0.6221], ["O", 0.3016, 0.1939, 0.6934], ["O", 0.3829, 0.54, 0.6229], ["O", 0.3502, 0.9594, 0.6126], ["Zr", 0.4671, 0.5614, 0.8089], ["P", 0.9721, 0.3371, 0.8031], ["O", 0.6103, 0.3593, 0.5955], ["P", 0.7047, 0.7505, 0.8088], ["O", 0.1741, 0.9925, 0.9582], ["O", 0.5235, 0.2579, 0.7906], ["O", 0.3722, 0.1994, 0.5901], ["O", 0.5394, 0.0315, 0.9275], ["O", 0.5568, 0.1545, 0.6393], ["O", 0.3784, 0.6235, 0.86], ["Zr", 0.1479, 0.1603, 0.7251], ["Zr", 0.5716, 0.7351, 0.5227], ["O", 0.3224, 0.9179, 0.8557], ["O", 0.3742, 0.8472, 0.9726], ["O", 0.0742, 0.4107, 0.7866], ["O", 0.8808, 0.4334, 0.7076], ["O", 0.6568, 0.2584, 0.8544], ["O", 0.9322, 0.6061, 0.7485], ["Zr", 0.2298, 0.3309, 0.5648], ["Zr", 0.2467, 0.5107, 0.6598], ["O", 0.077, 0.0218, 0.4866], ["Zr", 0.0202, 0.8076, 0.5758], ["O", 0.8497, 0.0384, 0.7672], ["O", 0.2072, 0.6233, 0.4757], ["O", 0.3289, 0.6205, 0.9383], ["O", 0.3144, 0.3199, 0.4885], ["P", 0.6511, 0.6142, 0.9371], ["O", 0.0895, 0.2307, 0.4663], ["O", 0.0705, 0.6912, 0.5306], ["P", 0.643, 0.6878, 0.6839], ["Zr", 0.6668, 0.8872, 0.902], ["O", 0.9624, 0.0652, 0.8336], ["O", 0.0743, 0.032, 0.7656], ["O", 0.5478, 0.2629, 0.7056], ["Zr", 0.7861, 0.0066, 0.5193], ["O", 0.3414, 0.4264, 0.7912], ["O", 0.5838, 0.6599, 0.9756], ["O", 0.3237, 0.9441, 0.5359], ["O", 0.4721, 0.4797, 0.4816], ["Zr", 0.3958, 0.3134, 0.7429], ["O", 0.492, 0.3985, 0.8518], ["O", 0.4213, 0.7821, 0.4918], ["O", 0.0541, 0.2249, 0.943], ["O", 0.7373, 0.2711, 0.6639], ["O", 0.1709, 0.8166, 0.9111], ["P", 0.6333, 0.1946, 0.6786], ["P", 0.0937, 0.9047, 0.9343], ["O", 0.7737, 0.6322, 0.8124], ["O", 0.7529, 0.8069, 0.7684], ["O", 0.1639, 0.4842, 0.5362], ["O", 0.7159, 0.7128, 0.9153], ["P", 0.9935, 0.0133, 0.6579], ["O", 0.3816, 0.0285, 0.769], ["O", 0.6015, 0.5939, 0.554], ["P", 0.9736, 0.5829, 0.6264], ["O", 0.3629, 0.4152, 0.9694], ["O", 0.446, 0.1787, 0.8558], ["O", 0.6767, 0.8659, 0.5216], ["O", 0.0057, 0.838, 0.9617], ["O", 0.9122, 0.9128, 0.5485], ["O", 0.0941, 0.509, 0.7018], ["O", 0.3968, 0.6287, 0.7551], ["P", 0.9678, 0.5416, 0.7103], ["O", 0.9049, 0.9656, 0.6893], ["O", 0.5735, 0.9327, 0.7479], ["O", 0.5237, 0.276, 0.5105], ["P", 0.5945, 0.1472, 0.9397], ["Zr", 0.5557, 0.2148, 0.5714], ["P", 0.4471, 0.9548, 0.737], ["Zr", 0.7532, 0.936, 0.7258], ["O", 0.8488, 0.8942, 0.4622], ["O", 0.6366, 0.6693, 0.4642], ["O", 0.1188, 0.5998, 0.982], ["O", 0.1908, 0.1661, 0.8525], ["O", 0.8491, 0.3831, 0.7976], ["O", 0.2731, 0.8999, 0.4604], ["O", 0.0164, 0.9203, 0.6249], ["O", 0.6839, 0.0845, 0.6979], ["O", 0.7044, 0.8061, 0.682], ["Zr", 0.3469, 0.7709, 0.9002], ["O", 0.7293, 0.8323, 0.8441], ["O", 0.7638, 0.9442, 0.9482], ["O", 0.6386, 0.6254, 0.6423], ["O", 0.1056, 0.6021, 0.6238], ["O", 0.043, 0.2669, 0.6971], ["O", 0.9129, 0.669, 0.5971], ["P", 0.0496, 0.1489, 0.5024], ["O", 0.9154, 0.1492, 0.509], ["O", 0.8691, 0.3487, 0.9874], ["O", 0.6898, 0.6055, 0.7162], ["O", 0.5994, 0.4781, 0.7796], ["P", 0.3316, 0.8668, 0.5786], ["P", 0.3714, 0.9076, 0.4921], ["Zr", 0.0238, 0.1582, 0.8903], ["O", 0.5637, 0.5477, 0.9092], ["O", 0.2918, 0.6805, 0.6888], ["P", 0.3882, 0.7087, 0.7186], ["O", 0.6585, 0.1463, 0.9815], ["O", 0.3705, 0.836, 0.737], ["O", 0.7018, 0.045, 0.8657], ["O", 0.8444, 0.3651, 0.4565], ["P", 0.4311, 0.3735, 0.5059], ["O", 0.5098, 0.2547, 0.9412], ["O", 0.3969, 0.4119, 0.5504], ["P", 0.7155, 0.1636, 0.8859], ["Zr", 0.394, 0.4819, 0.9081], ["O", 0.9453, 0.1308, 0.6389], ["O", 0.508, 0.8165, 0.9014], ["P", 0.9628, 0.0757, 0.7882], ["O", 0.5074, 0.7186, 0.6939], ["P", 0.1133, 0.5816, 0.5077], ["O", 0.1199, 0.1929, 0.5408], ["O", 0.9286, 0.6219, 0.6711], ["O", 0.007, 0.5294, 0.4855], ["Zr", 0.9149, 0.3026, 0.6597], ["O", 0.5735, 0.7157, 0.8054], ["O", 0.6799, 0.1036, 0.5559], ["O", 0.8395, 0.2035, 0.8943], ["O", 0.9792, 0.2171, 0.7766]]}, "structure_after_r2scan": {"lattice_angstrom": [[11.336, 0.0, 0.0], [0.0, 11.336, 0.0], [0.0, 0.0, 32.354]], "sites_fractional": [["Ga", 0.984, 0.9622, 0.4387], ["Ga", 0.2352, 0.2605, 0.4395], ["Ga", 0.9544, 0.4567, 0.4384], ["Ga", 0.2435, 0.7363, 0.4362], ["Ga", 0.5486, 0.0468, 0.4395], ["Ga", 0.7653, 0.237, 0.4375], ["Ga", 0.5508, 0.5405, 0.4354], ["Ga", 0.7537, 0.768, 0.4356], ["As", 0.1232, 0.3886, 0.3943], ["As", 0.3764, 0.1328, 0.3996], ["As", 0.1142, 0.8556, 0.3928], ["As", 0.3885, 0.6307, 0.395], ["As", 0.6302, 0.3714, 0.3962], ["As", 0.8914, 0.1176, 0.3938], ["As", 0.6235, 0.8883, 0.3937], ["As", 0.8688, 0.6215, 0.3963], ["Ga", 0.0064, 0.2522, 0.3507], ["Ga", 0.2489, 0.9972, 0.3535], ["Ga", 0.9902, 0.7393, 0.349], ["Ga", 0.2561, 0.5061, 0.3509], ["Ga", 0.4968, 0.2548, 0.3517], ["Ga", 0.7565, 0.0047, 0.3503], ["Ga", 0.503, 0.7572, 0.3498], ["Ga", 0.7479, 0.4981, 0.3505], ["As", 0.125, 0.125, 0.3066], ["As", 0.375, 0.375, 0.3066], ["As", 0.125, 0.625, 0.3066], ["As", 0.375, 0.875, 0.3066], ["As", 0.625, 0.125, 0.3066], ["As", 0.875, 0.375, 0.3066], ["As", 0.625, 0.625, 0.3066], ["As", 0.875, 0.875, 0.3066], ["Ga", 0.0, 0.0, 0.2628], ["Ga", 0.25, 0.25, 0.2628], ["Ga", 0.0, 0.5, 0.2628], ["Ga", 0.25, 0.75, 0.2628], ["Ga", 0.5, 0.0, 0.2628], ["Ga", 0.75, 0.25, 0.2628], ["Ga", 0.5, 0.5, 0.2628], ["Ga", 0.75, 0.75, 0.2628], ["As", 0.125, 0.375, 0.219], ["As", 0.375, 0.125, 0.219], ["As", 0.125, 0.875, 0.219], ["As", 0.375, 0.625, 0.219], ["As", 0.625, 0.375, 0.219], ["As", 0.875, 0.125, 0.219], ["As", 0.625, 0.875, 0.219], ["As", 0.875, 0.625, 0.219], ["Ga", 0.0, 0.25, 0.1752], ["Ga", 0.25, 0.0, 0.1752], ["Ga", 0.0, 0.75, 0.1752], ["Ga", 0.25, 0.5, 0.1752], ["Ga", 0.5, 0.25, 0.1752], ["Ga", 0.75, 0.0, 0.1752], ["Ga", 0.5, 0.75, 0.1752], ["Ga", 0.75, 0.5, 0.1752], ["As", 0.125, 0.125, 0.1314], ["As", 0.375, 0.375, 0.1314], ["As", 0.125, 0.625, 0.1314], ["As", 0.375, 0.875, 0.1314], ["As", 0.625, 0.125, 0.1314], ["As", 0.875, 0.375, 0.1314], ["As", 0.625, 0.625, 0.1314], ["As", 0.875, 0.875, 0.1314], ["Ga", 0.005, 0.9945, 0.0873], ["Ga", 0.2511, 0.2499, 0.0848], ["Ga", 0.9962, 0.5011, 0.0869], ["Ga", 0.2541, 0.7447, 0.091], ["Ga", 0.4988, 0.007, 0.0853], ["Ga", 0.7516, 0.2436, 0.0847], ["Ga", 0.5067, 0.4945, 0.0884], ["Ga", 0.7494, 0.7518, 0.0863], ["As", 0.1154, 0.3741, 0.0414], ["As", 0.3691, 0.1262, 0.0366], ["As", 0.1322, 0.8621, 0.0484], ["As", 0.3851, 0.6284, 0.0496], ["As", 0.6188, 0.3705, 0.042], ["As", 0.8906, 0.1213, 0.0412], ["As", 0.6312, 0.8856, 0.043], ["As", 0.8723, 0.6238, 0.0418], ["Ga", 0.994, 0.2646, 0.991], ["Ga", 0.2744, 0.9512, 0.0014], ["Ga", 0.0428, 0.7064, 0.0054], ["Ga", 0.2884, 0.5555, 0.9886], ["Ga", 0.4595, 0.2954, 0.996], ["Ga", 0.7506, 0.0116, 0.9965], ["Ga", 0.4902, 0.7661, 0.0053], ["Ga", 0.7765, 0.4647, 0.0026], ["O", 0.2361, 0.2014, 0.7738], ["Zr", 0.308, 0.0471, 0.826], ["O", 0.0184, 0.9629, 0.9052], ["O", 0.0032, 0.2903, 0.8465], ["P", 0.5159, 0.2562, 0.8329], ["Zr", 0.3759, 0.1071, 0.645], ["O", 0.4269, 0.7836, 0.5733], ["O", 0.1868, 0.3507, 0.6174], ["O", 0.2511, 0.3872, 0.8775], ["Zr", 0.7559, 0.5041, 0.7657], ["O", 0.4231, 0.9811, 0.6893], ["O", 0.6843, 0.109, 0.4639], ["O", 0.2006, 0.8172, 0.5868], ["O", 0.7217, 0.5087, 0.9521], ["O", 0.0829, 0.0205, 0.6789], ["O", 0.4608, 0.9996, 0.4867], ["Zr", 0.2002, 0.3227, 0.8258], ["Zr", 0.5332, 0.5017, 0.6005], ["O", 0.32, 0.4033, 0.7025], ["O", 0.9232, 0.4358, 0.6216], ["O", 0.2781, 0.1697, 0.6928], ["O", 0.3766, 0.5174, 0.6249], ["O", 0.3468, 0.9648, 0.6091], ["Zr", 0.458, 0.5394, 0.8063], ["P", 0.9617, 0.3197, 0.8027], ["O", 0.6117, 0.3459, 0.5953], ["P", 0.6942, 0.7315, 0.8115], ["O", 0.1681, 0.9769, 0.9586], ["O", 0.5117, 0.243, 0.7863], ["O", 0.3751, 0.1981, 0.5895], ["O", 0.535, 0.0242, 0.9303], ["O", 0.5623, 0.1283, 0.6349], ["O", 0.3694, 0.601, 0.857], ["Zr", 0.1248, 0.1392, 0.7239], ["Zr", 0.5715, 0.7285, 0.5207], ["O", 0.3162, 0.8974, 0.8488], ["O", 0.3711, 0.8412, 0.9786], ["O", 0.0642, 0.3912, 0.7857], ["O", 0.8655, 0.4225, 0.7073], ["O", 0.6472, 0.2394, 0.8495], ["O", 0.9214, 0.5961, 0.7466], ["Zr", 0.2316, 0.3183, 0.5622], ["Zr", 0.2337, 0.4892, 0.6578], ["O", 0.0796, 0.0138, 0.4845], ["Zr", 0.0147, 0.7966, 0.5749], ["O", 0.8276, 0.0228, 0.7683], ["O", 0.2106, 0.6168, 0.475], ["O", 0.318, 0.6086, 0.9345], ["O", 0.3168, 0.3122, 0.4894], ["P", 0.6343, 0.6034, 0.9391], ["O", 0.0915, 0.2252, 0.466], ["O", 0.0814, 0.6814, 0.5325], ["P", 0.6262, 0.6686, 0.6832], ["Zr", 0.6566, 0.8777, 0.9039], ["O", 0.9461, 0.047, 0.8335], ["O", 0.0526, 0.0121, 0.7652], ["O", 0.5102, 0.2315, 0.6973], ["Zr", 0.7876, 0.9985, 0.5161], ["O", 0.3299, 0.4026, 0.79], ["O", 0.559, 0.6412, 0.9766], ["O", 0.3069, 0.9305, 0.5335], ["O", 0.4708, 0.4765, 0.481], ["Zr", 0.3729, 0.2864, 0.7409], ["O", 0.4818, 0.3779, 0.8501], ["O", 0.4222, 0.7787, 0.4912], ["O", 0.0433, 0.2054, 0.9416], ["O", 0.7179, 0.2605, 0.6692], ["O", 0.1744, 0.8052, 0.9092], ["P", 0.6177, 0.173, 0.677], ["P", 0.0941, 0.8863, 0.9342], ["O", 0.7682, 0.6163, 0.813], ["O", 0.7365, 0.7921, 0.7711], ["O", 0.1657, 0.4721, 0.5335], ["O", 0.7022, 0.7074, 0.9219], ["P", 0.9625, 0.9943, 0.6584], ["O", 0.3617, 0.0128, 0.764], ["O", 0.5929, 0.5895, 0.5542], ["P", 0.9631, 0.5667, 0.6246], ["O", 0.3636, 0.4111, 0.9705], ["O", 0.4358, 0.1587, 0.851], ["O", 0.6754, 0.8606, 0.5216], ["O", 0.0132, 0.8084, 0.9609], ["O", 0.9154, 0.9015, 0.5448], ["O", 0.0802, 0.4908, 0.7011], ["O", 0.3913, 0.6118, 0.753], ["P", 0.9557, 0.529, 0.7086], ["O", 0.8771, 0.944, 0.6903], ["O", 0.5511, 0.908, 0.747], ["O", 0.5275, 0.2732, 0.5094], ["P", 0.5909, 0.1425, 0.9386], ["Zr", 0.5597, 0.2035, 0.5687], ["P", 0.4278, 0.935, 0.7332], ["Zr", 0.7312, 0.9164, 0.7271], ["O", 0.848, 0.8896, 0.4607], ["O", 0.6372, 0.6633, 0.4638], ["O", 0.1306, 0.5699, 0.9977], ["O", 0.1802, 0.1462, 0.8528], ["O", 0.8405, 0.3708, 0.7985], ["O", 0.2775, 0.8951, 0.4571], ["O", 0.9843, 0.9024, 0.6253], ["O", 0.6645, 0.0692, 0.7007], ["O", 0.6868, 0.7874, 0.6825], ["Zr", 0.3411, 0.7531, 0.8921], ["O", 0.7188, 0.8107, 0.8475], ["O", 0.7616, 0.94, 0.9472], ["O", 0.6281, 0.6022, 0.6426], ["O", 0.0958, 0.5813, 0.6229], ["O", 0.0234, 0.2507, 0.6959], ["O", 0.9065, 0.6533, 0.5948], ["P", 0.0523, 0.1396, 0.5008], ["O", 0.9188, 0.1409, 0.5084], ["O", 0.8659, 0.3487, 0.9839], ["O", 0.668, 0.5907, 0.7179], ["O", 0.5972, 0.4602, 0.7817], ["P", 0.3224, 0.8647, 0.578], ["P", 0.3688, 0.9026, 0.491], ["Zr", 0.0131, 0.1355, 0.8891], ["O", 0.5527, 0.5417, 0.9075], ["O", 0.2731, 0.6563, 0.6883], ["P", 0.3726, 0.6889, 0.716], ["O", 0.6621, 0.1467, 0.979], ["O", 0.3495, 0.8175, 0.733], ["O", 0.6876, 0.0289, 0.8645], ["O", 0.8455, 0.3592, 0.459], ["P", 0.4333, 0.3696, 0.5053], ["O", 0.505, 0.249, 0.9407], ["O", 0.4006, 0.408, 0.5501], ["P", 0.7044, 0.1496, 0.8828], ["Zr", 0.3874, 0.4641, 0.9071], ["O", 0.9126, 0.1126, 0.6407], ["O", 0.4951, 0.8076, 0.9028], ["P", 0.9428, 0.0579, 0.7879], ["O", 0.4889, 0.6999, 0.69], ["P", 0.1171, 0.5744, 0.5067], ["O", 0.1241, 0.1797, 0.5396], ["O", 0.9183, 0.6084, 0.6693], ["O", 0.0057, 0.5319, 0.4852], ["Zr", 0.895, 0.2889, 0.6595], ["O", 0.5638, 0.694, 0.8089], ["O", 0.6863, 0.0966, 0.5546], ["O", 0.8291, 0.1871, 0.8915], ["O", 0.9608, 0.1995, 0.7762]]}, "definitions": "The barrier for holes is the channel's valence edge less the insulator's, and that for electrons is the insulator's conduction edge less the channel's. By our own rule, the glass's valence edge passes over one filled level for every 20 anions, which in oxides usually puts it 0.2 to 0.7 eV under the highest, and with nitrogen can put it further. Its conduction edge passes over up to as many empty levels that are spread over fewer than ten atoms.", "run_times": ["r²SCAN and HSE06 on the channel's crystal in our DFT code (8 atoms): 46 s on 16 vCPUs (Intel Xeon).", "melt, quench and vibrations of the glass with PET-MAD, 6 runs (104 atoms): 822 to 900 s each on 4 vCPUs (Intel Xeon).", "r²SCAN relaxation of the glass in our DFT code, 6 runs (104 atoms): 122 to 902 s each on 16 vCPUs (AMD EPYC, Intel Xeon).", "levels of the glass in our DFT code, once with HSE06 and twice with dielectric-dependent PBE0, 6 runs (104 atoms): 188 to 591 s each on 16 vCPUs (AMD EPYC, Intel Xeon).", "melt and quench of the insulator on the channel with PET-MAD, 10 runs (230 atoms): 764 to 1,260 s each on 16 vCPUs (AMD EPYC).", "r²SCAN relaxation of the stack in our DFT code, 10 runs (230 atoms): 311 to 726 s each on 16 vCPUs (AMD EPYC, Intel Xeon)."]}